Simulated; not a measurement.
{"formula": "Ga1.25As0.75O3", "space_group": "C2/m", "property": "random alloy", "of": {"alloy": "(Ga1-xAsx)2O3", "x": 0.375}, "method": {"name": "r²SCAN on a special quasirandom cell of 120 atoms, at 0 K and without the entropy of mixing; the gap is HSE06's without spin–orbit coupling, self-consistent on one k-point, plus what a dense mesh adds in the end members, and with degenerate band edges averaged", "program": "The DFT code, and icet 4.0 for the arrangement", "known_error": "In our tests on 31 oxides and halides of Zn, Cd, Ga, In, Ge, Sn or Sb, HSE06's gap was nearly always narrower than the measured one, by 0.55 eV on average."}, "notes": ["The distances are means over each shared site's 3 or 6 nearest atoms in the structure that is given, and leave out any bond that the cell has formed since.", "As is spread evenly over 2 kinds of site, though real atoms may prefer one."], "caution": "Some of these results are doubtful; see the notes after them.", "values": {"band_gap_eV": 3.9, "band_gap_with_spin_orbit_eV": 3.9, "gap_type": null, "bowing_at_this_x_eV": null, "end_members_gaps_in_this_structure_eV": {"Ga2O3": 4.18}, "mixing_energy_meV_per_atom": 59.2, "interaction_parameter_eV_per_shared_site": 0.631, "formation_energy_eV_per_atom": -1.624, "density_g_per_cm3": 5.21, "volume_Å3_per_atom": 12.19, "volume_above_vegards_law_percent": -2.3, "mean_lengths_of_the_given_structures_bonds_Å": {"Ga–O": 2.04, "As–O": 2.21}}, "structure": {"cell": {"a": 12.807, "b": 3.122, "c": 6.619, "beta": 112.86}, "sites": [[{"Ga": 0.625, "As": 0.375}, "4i", 0.1126, 0, 0.3304], [{"Ga": 0.625, "As": 0.375}, "4i", 0.3532, 0, 0.1805], ["O", "4i", 0.1668, 0, 0.6126], ["O", "4i", 0.1579, 0, 0.0216], ["O", "4i", 0.4678, 0, 0.7219]], "relaxed_in": "r²SCAN", "starting_structure": "one between the relaxed Ga2O3 and As2O3, both begun in the structure of Ga2O3, which is a measured one from the Crystallography Open Database"}, "ground_state": {"method": "r²SCAN", "program": "dft", "energy_above_hull_meV_per_atom": 155}, "notes_on_the_results": {"notes": ["The cell didn't keep the structure that is given, since its atoms moved up to 1.5 Å from their sites, so its values are those of a distorted form.", "The valence top has only 9% of its weight at Γ and the conduction bottom has only 17% of its weight at Γ, unlike an end member's, so the gap counts as neither direct nor indirect. It may be narrower in a larger cell.", "The bowing has no value, since the end members' structures differ too much. Taken as they stand, the gaps would give 0.74 eV.", "That figure is of the gap at Γ, which is 4.20 eV in Ga2O3 and 3.86 in As2O3.", "In the form that it relaxes to, As2O3 has a gap of 3.47 eV.", "As2O3 keeps this space group, but differs much from Ga2O3 in its atoms' places or its cell's shape, and the mixing energy and Vegard's law are taken from that form.", "By a learned potential, As2O3 would distort in this structure and gain 148 meV per atom. Its energy and volume leave that out, while the alloy's cell was free to distort, so the mixing energy may be too low, and the departure from Vegard's law may be the distortion's.", "Among measured and predicted phases the hull is of Ga2O3 (C2/m) and As2O3 (P2_1/c), and lies 96 meV per atom below those end members.", "The structure is the supercell's average, in Ga2O3's symmetry, and the atoms lie up to 1.52 Å from its sites. A learned potential took the relaxation's first steps, and DFT finished it.", "The formation energy is relative to black As (not its usual form), α-Ga and O₂ molecules."]}, "run_times": {"this_property": ["r²SCAN single point, 3 runs (10 atoms): from 6 s (96 k-points) to 21 s (96 k-points, spin-polarised) on 4 vCPUs, summing to 39 s.", "r²SCAN relaxation (10 atoms, 96 k-points, 6 steps): 25 s on 4 vCPUs (Intel Xeon).", "r²SCAN single point with band energies, 3 runs (10 atoms, 96 k-points): from 13 s (bands at 34 k-points) to 35 s (bands at 179 k-points) on 4 vCPUs (Intel Xeon), summing to 63 s.", "The learned potential PET-MAD, first guess at the structure, which DFT may not use (10 atoms): 20 s on 4 vCPUs (AMD EPYC).", "r²SCAN single point, 3 runs (10 atoms): from 10 s (60 k-points, spin-polarised) to 11 s (96 k-points, spin-polarised) on 4 vCPUs (Intel Xeon), summing to 31 s.", "r²SCAN relaxation, 3 runs (10 atoms): from 8 s (48 k-points, 6 steps) to 21 s (81 k-points, 10 steps) on 4 vCPUs (Intel Xeon), summing to 45 s.", "r²SCAN relaxation, 4 runs: from 7 s (10 atoms, 270 k-points, 2 steps) to 3.5 min (120 atoms, 2×2×2 k-mesh, 12 steps) on 16 vCPUs, summing to 4.1 min.", "r²SCAN single point with band energies, 2 runs: 5 s (10 atoms, 81 k-points, bands at 139 k-points) and 69 s (120 atoms, 1 k-point, bands at 8 k-points) on 16 vCPUs.", "r²SCAN single point with band energies, 4 runs (10 atoms): from 5 s (12 k-points, bands at 5 k-points) to 11 s (81 k-points, bands at 46 k-points) on 4 vCPUs (Intel Xeon), summing to 28 s.", "The learned potential PET-MAD, relaxations of the shaken end members, with the choice of their supercell (120 atoms): 2.9 min on 4 vCPUs (Intel Xeon).", "HSE06 single point with band energies, 4 runs (10 atoms, bands at 5 k-points): from 10 s (12 k-points) to 20 s (72 k-points) on 16 vCPUs (Intel Xeon), summing to 63 s.", "icet and the learned potential PET-MAD, search for a special quasirandom structure, and its relaxation to start DFT from (120 atoms): 4.5 min on 4 vCPUs (Intel Xeon).", "r²SCAN+SOC single point with band energies, 2 runs (10 atoms, 12 k-points, bands at 5 k-points): 8 to 13 s each on 4 vCPUs (Intel Xeon).", "HSE06 single point with unfolded bands (120 atoms, 1 k-point, bands at 5 k-points): 51 min on 16 vCPUs (Intel Xeon).", "Together these used 16 vCPU-hours.", "Its runs, timed or not, include those on its pure end members."]}}